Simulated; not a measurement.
{"material": "amorphous SiO₂/largely crystalline HfO₂ with an oxide layer of 75% Al and 25% Nb", "family": "dipole layers between amorphous silica and largely crystalline hafnia", "design": {"dopant": "Nb", "codopant": "Al", "share": 75}, "added_cations_1e14_per_cm2": {"Al": 5.44, "Nb": 1.81}, "method": "Learned potentials made this structure. NEP89 quenched the two films, and PET-MAD relaxed them, and then, with every mass set to 25 u, melted the middle of the stack at 5000 K, held it at 3200 K for 4.5 ps, cooled it to 1400 K in 9 ps and then to 100 K, and relaxed it. r²SCAN at 500 eV (PAW, Γ point, dipole correction) then relaxed it for up to 12 steps, towards 0.12 eV/Å. Atoms tagged 0 stayed where the potentials put them, and those tagged 2 moved as one body. The undoped stacks' and crystalline oxides' values were calculated beforehand in the DFT code, with the same PAW files. A threshold shift is the vacuum step of a blank, which is the same stack with a layer of HfO₂, less this stack's.", "check_against_measurements": "This method missed its check: for six elements, differences between mean shifts were 0.32 V off, where 0.25 was allowed and predicting no change gives 0.44. That supports a large change's direction, and not its size. The other quantities are unchecked. Measured with Al alone, in other stacks: +40 mV for each 10¹⁴/cm² (Suarez-Segovia et al., IEEE Electron Device Letters), and +0.12 V for 0.56 nm of its oxide (Zheng et al., IEEE Transactions on Electron Devices, 2022). No measured shift was compared for Nb.", "limits": "There is no silicon channel, gate metal or fixed charge, and the layer was put at the interface by hand. The potentials have no explicit long-range electrostatics. PET-MAD's energies favour large dipoles more than r²SCAN's do, so it probably exaggerates differences between layers. The slab's free faces can set its gap. The melt's height is fixed by an assumed volume for each oxide, which the added thickness mostly repeats.", "note": "This is one small glass. Its step scatters from glass to glass by 0.6 to 1.2 V, depending on the layer, so only the mean of many is a prediction. A state's shares are as the DFT code divides it among the atoms, and another division would give other shares.", "zero_of_the_shifts": "The blank only adds HfO₂ to HfO₂, which should shift nothing, yet its vacuum step lies 0.26 ± 0.05 V from that of the stack with no layer, for an unknown cause. So the zero of these shifts is unsure by about that much, and those from the blank were mostly more negative than the measured ones.", "threshold_shift_of_all_cells_V": {"mean": 0.291, "standard_error": 0.074, "cells": 128, "mean_from_the_stack_with_no_layer": 0.556}, "r2SCAN": {"vacuum_step_hafnia_less_silica_eV": -1.928, "slab_gap_eV": 3.809, "highest_filled_state_shares": {"Si": 0.04, "O": 0.95, "Hf": 0.0, "Al": 0.01, "Nb": 0.0}, "lowest_empty_state_shares": {"Si": 0.01, "O": 0.34, "Hf": 0.15, "Al": 0.0, "Nb": 0.5}, "threshold_shift_V": 1.076, "largest_force_left_eV_per_angstrom": 0.087, "dopants": {"Al": {"effective_coordination_number": 4.42, "oxygen_bond_angstrom": 1.809, "share_of_its_oxygens_on_Si": 0.18, "share_of_its_oxygens_on_Hf": 0.64}, "Nb": {"effective_coordination_number": 4.37, "oxygen_bond_angstrom": 1.895, "share_of_its_oxygens_on_Si": 0.3, "share_of_its_oxygens_on_Hf": 0.4}}, "Si_O_Si_bridges": 42, "oxygens_on_one_Si": 11, "O_O_bonds": 0}, "structure_from_the_learned_potentials": {"cell_angstrom": [10.5, 10.5, 29.0], "elements": "Si O Si O O O O O O Si O O O O Si Si O Si O Si O O O O Si O Si Si O O Si O O Si Si Si O O O Si O Si O O O Si Si Si Si O O O O O O O O O O O Si Si O O Si O O Si O O O O O O O Hf Hf O O Hf O O O Hf O O Hf O Hf O O Hf O Hf O O Hf Hf O O Hf O O Hf O O O O Hf Hf Hf O O O O O Hf O Hf O O O O O O O O Hf Hf O O O Hf Hf Hf O O O O O O Hf Hf O Al O Al O O Al O Al O Nb Nb O O O O Al O O O O O Al", "tags": "0001010000110101000111100111100111110110010100100001100100011101111000111121211111212121212121111122121121212222111221222221121112212212122212221111111111111111111111", "positions_angstrom": [[9.522, 5.212, 6.525], [1.116, 10.161, 7.735], [8.882, 2.516, 6.518], [1.973, 9.616, 11.658], [2.77, 6.05, 5.692], [8.052, 3.099, 12.642], [8.828, 3.955, 5.741], [6.67, 3.954, 9.091], [2.35, 8.626, 5.81], [1.227, 9.735, 6.146], [2.728, 7.07, 11.977], [6.927, 5.336, 11.718], [7.623, 1.512, 6.251], [4.734, 8.226, 10.259], [9.323, 7.994, 6.465], [3.321, 4.394, 9.258], [2.025, 3.406, 5.43], [4.542, 7.228, 8.976], [2.175, 1.933, 7.481], [2.944, 0.29, 11.109], [8.582, 1.352, 10.576], [0.753, 1.745, 9.645], [2.467, 1.76, 11.617], [5.944, 7.46, 8.157], [6.15, 8.318, 6.777], [4.46, 0.004, 11.554], [10.131, 6.851, 13.737], [9.83, 7.874, 9.608], [2.89, 0.285, 9.487], [8.635, 5.38, 7.892], [1.447, 2.0, 6.023], [6.852, 9.804, 10.642], [6.037, 2.497, 11.11], [4.9, 9.958, 17.824], [8.404, 5.688, 11.349], [1.372, 2.708, 10.863], [1.71, 0.561, 5.303], [4.21, 3.084, 9.42], [9.274, 7.611, 14.9], [3.375, 7.465, 6.261], [9.518, 6.581, 5.682], [8.965, 2.667, 11.456], [7.717, 8.217, 6.357], [4.137, 5.769, 9.639], [3.365, 7.484, 7.886], [2.111, 4.739, 6.406], [1.517, 8.065, 11.706], [8.258, 4.146, 8.868], [6.875, 0.624, 7.417], [3.033, 4.495, 7.702], [9.944, 7.774, 7.971], [7.631, 9.866, 14.544], [0.032, 2.799, 11.769], [5.924, 9.937, 6.869], [8.842, 2.826, 8.116], [9.382, 9.344, 10.131], [4.935, 7.755, 5.806], [0.576, 4.932, 6.905], [10.242, 9.147, 5.776], [0.765, 7.621, 10.313], [8.188, 10.406, 9.92], [5.75, 2.685, 9.564], [5.98, 1.523, 8.409], [8.732, 6.804, 10.215], [5.459, 9.261, 11.291], [8.911, 4.208, 10.412], [5.668, 8.664, 12.83], [1.67, 0.915, 8.633], [10.326, 1.927, 6.146], [8.086, 10.448, 8.262], [1.966, 4.036, 10.093], [4.663, 4.587, 12.705], [8.333, 1.961, 15.862], [0.466, 5.787, 14.594], [1.429, 4.566, 23.693], [9.902, 7.461, 19.606], [8.434, 6.011, 22.163], [1.373, 1.066, 19.886], [3.712, 3.1, 17.8], [8.344, 10.102, 18.586], [9.331, 5.978, 12.627], [10.237, 9.368, 19.087], [6.677, 2.175, 21.687], [1.278, 10.179, 17.86], [1.422, 2.122, 23.63], [1.262, 6.411, 19.997], [3.178, 3.418, 23.269], [1.436, 1.589, 17.016], [6.679, 3.425, 23.273], [1.713, 3.601, 19.779], [4.932, 9.817, 23.689], [3.291, 2.106, 19.515], [10.176, 7.418, 21.672], [3.336, 7.385, 19.473], [10.052, 3.322, 18.53], [5.111, 9.562, 16.2], [9.445, 9.581, 15.608], [6.449, 2.047, 19.547], [6.682, 10.145, 21.876], [8.435, 9.823, 23.687], [8.207, 6.578, 16.662], [3.182, 4.889, 21.877], [7.9, 8.451, 19.556], [1.142, 5.01, 18.411], [10.179, 10.144, 21.866], [8.474, 4.735, 16.02], [3.177, 2.168, 21.681], [1.378, 4.13, 16.631], [4.932, 0.76, 22.167], [10.182, 8.672, 23.255], [1.43, 0.756, 22.155], [10.171, 2.172, 21.676], [4.846, 8.614, 18.749], [3.152, 3.035, 14.916], [8.306, 1.123, 19.952], [8.43, 2.13, 23.639], [4.932, 6.008, 22.166], [4.95, 3.464, 19.855], [3.184, 8.67, 23.259], [6.692, 7.423, 21.681], [3.186, 7.416, 21.677], [3.184, 10.141, 21.869], [4.926, 4.569, 23.697], [3.16, 5.516, 14.468], [2.137, 8.538, 18.529], [1.432, 7.375, 23.625], [4.868, 0.936, 20.121], [10.09, 2.525, 16.592], [7.029, 3.411, 15.893], [8.442, 7.379, 23.638], [6.681, 4.896, 21.884], [3.519, 0.356, 18.009], [8.43, 0.764, 22.161], [1.431, 6.003, 22.159], [5.068, 4.763, 18.228], [4.925, 2.126, 23.643], [0.315, 2.81, 14.726], [4.937, 7.376, 23.636], [8.431, 4.573, 23.694], [10.181, 4.89, 21.873], [10.019, 6.345, 17.898], [6.687, 8.673, 23.265], [10.178, 3.419, 23.265], [1.433, 9.817, 23.68], [2.612, 2.771, 16.528], [0.435, 8.009, 12.947], [0.274, 2.517, 19.932], [6.344, 0.304, 18.173], [6.006, 3.279, 14.195], [4.493, 4.255, 14.555], [6.764, 6.252, 18.027], [6.821, 7.014, 19.742], [6.648, 3.248, 17.948], [1.495, 4.226, 14.336], [6.138, 8.854, 14.7], [8.382, 8.717, 16.995], [9.707, 0.499, 17.258], [3.156, 5.739, 18.288], [0.827, 9.408, 16.075], [6.303, 3.729, 12.399], [1.89, 4.369, 12.562], [5.144, 6.255, 19.987], [5.253, 4.626, 16.196], [8.402, 6.132, 20.138], [6.68, 7.25, 15.309], [3.251, 5.592, 12.66]]}, "structure_after_r2SCAN": {"cell_angstrom": [10.5, 10.5, 29.0], "elements": "Si O Si O O O O O O Si O O O O Si Si O Si O Si O O O O Si O Si Si O O Si O O Si Si Si O O O Si O Si O O O Si Si Si Si O O O O O O O O O O O Si Si O O Si O O Si O O O O O O O Hf Hf O O Hf O O O Hf O O Hf O Hf O O Hf O Hf O O Hf Hf O O Hf O O Hf O O O O Hf Hf Hf O O O O O Hf O Hf O O O O O O O O Hf Hf O O O Hf Hf Hf O O O O O O Hf Hf O Al O Al O O Al O Al O Nb Nb O O O O Al O O O O O Al", "tags": "0001010000110101000111100111100111110110010100100001100100011101111000111121211111212121212121111122121121212222111221222221121112212212122212221111111111111111111111", "positions_angstrom": [[9.522, 5.212, 6.525], [1.116, 10.161, 7.735], [8.882, 2.516, 6.518], [2.065, 9.574, 11.676], [2.77, 6.05, 5.692], [8.138, 3.08, 12.622], [8.828, 3.955, 5.741], [6.67, 3.954, 9.091], [2.35, 8.626, 5.81], [1.227, 9.735, 6.146], [2.82, 7.008, 11.974], [7.036, 5.318, 11.711], [7.623, 1.512, 6.251], [4.72, 8.252, 10.228], [9.323, 7.994, 6.465], [3.336, 4.394, 9.249], [2.025, 3.406, 5.43], [4.542, 7.228, 8.976], [2.175, 1.933, 7.481], [2.996, 0.268, 11.093], [8.643, 1.327, 10.567], [0.773, 1.744, 9.657], [2.503, 1.732, 11.605], [5.944, 7.46, 8.157], [6.15, 8.318, 6.777], [4.524, 0.012, 11.519], [10.291, 6.693, 13.672], [9.904, 7.875, 9.604], [2.9, 0.276, 9.475], [8.635, 5.38, 7.892], [1.447, 2.0, 6.023], [6.902, 9.776, 10.612], [6.107, 2.457, 11.085], [5.065, 9.715, 17.688], [8.512, 5.645, 11.323], [1.426, 2.707, 10.86], [1.71, 0.561, 5.303], [4.224, 3.089, 9.448], [9.386, 7.406, 14.812], [3.375, 7.465, 6.261], [9.518, 6.581, 5.682], [9.034, 2.644, 11.426], [7.717, 8.217, 6.357], [4.159, 5.765, 9.636], [3.365, 7.484, 7.886], [2.111, 4.739, 6.406], [1.621, 8.017, 11.683], [8.258, 4.146, 8.868], [6.875, 0.624, 7.417], [3.033, 4.495, 7.702], [9.944, 7.774, 7.971], [7.797, 9.65, 14.376], [0.089, 2.799, 11.769], [5.924, 9.937, 6.869], [8.842, 2.826, 8.116], [9.448, 9.343, 10.122], [4.935, 7.755, 5.806], [0.576, 4.932, 6.905], [10.242, 9.147, 5.776], [0.859, 7.624, 10.281], [8.239, 10.387, 9.907], [5.763, 2.678, 9.558], [5.98, 1.523, 8.409], [8.831, 6.795, 10.229], [5.5, 9.254, 11.246], [8.967, 4.177, 10.38], [5.713, 8.577, 12.738], [1.67, 0.915, 8.633], [10.326, 1.927, 6.146], [8.086, 10.448, 8.262], [1.965, 4.033, 10.052], [4.806, 4.562, 12.675], [8.496, 1.746, 15.69], [0.629, 5.636, 14.527], [1.594, 4.286, 23.535], [10.061, 7.196, 19.453], [8.599, 5.731, 22.005], [1.528, 0.798, 19.722], [3.87, 2.842, 17.649], [8.51, 9.839, 18.45], [9.503, 5.83, 12.562], [10.394, 9.102, 18.923], [6.842, 1.895, 21.529], [1.436, 9.913, 17.702], [1.587, 1.842, 23.472], [1.419, 6.145, 19.851], [3.343, 3.138, 23.111], [1.596, 1.336, 16.857], [6.844, 3.145, 23.116], [1.863, 3.334, 19.63], [5.097, 9.536, 23.532], [3.456, 1.838, 19.352], [10.341, 7.138, 21.514], [3.506, 7.13, 19.314], [10.203, 3.069, 18.387], [5.271, 9.37, 16.065], [9.575, 9.39, 15.469], [6.613, 1.79, 19.392], [6.847, 9.865, 21.718], [8.6, 9.543, 23.529], [8.341, 6.37, 16.494], [3.347, 4.609, 21.72], [8.074, 8.183, 19.417], [1.299, 4.76, 18.278], [10.343, 9.864, 21.708], [8.584, 4.536, 15.835], [3.342, 1.888, 21.524], [1.536, 3.891, 16.502], [5.097, 0.479, 22.009], [10.347, 8.392, 23.098], [1.595, 0.476, 21.997], [10.336, 1.892, 21.518], [5.009, 8.36, 18.595], [3.293, 2.858, 14.778], [8.474, 0.869, 19.808], [8.595, 1.85, 23.481], [5.097, 5.727, 22.008], [5.11, 3.194, 19.714], [3.348, 8.39, 23.102], [6.857, 7.143, 21.523], [3.35, 7.136, 21.519], [3.349, 9.861, 21.711], [5.091, 4.288, 23.54], [3.264, 5.351, 14.443], [2.299, 8.287, 18.408], [1.596, 7.095, 23.467], [5.036, 0.672, 19.968], [10.247, 2.284, 16.45], [7.174, 3.182, 15.735], [8.606, 7.099, 23.48], [6.846, 4.616, 21.726], [3.681, 0.107, 17.876], [8.595, 0.483, 22.003], [1.596, 5.722, 22.001], [5.235, 4.515, 18.096], [5.09, 1.845, 23.485], [0.483, 2.609, 14.599], [5.102, 7.096, 23.478], [8.596, 4.293, 23.536], [10.346, 4.61, 21.715], [10.172, 6.104, 17.742], [6.852, 8.393, 23.108], [10.342, 3.139, 23.107], [1.598, 9.536, 23.522], [2.763, 2.527, 16.38], [0.542, 7.915, 12.924], [0.432, 2.244, 19.773], [6.508, 0.049, 18.043], [6.086, 3.086, 14.084], [4.617, 4.104, 14.479], [6.926, 6.013, 17.885], [6.996, 6.748, 19.59], [6.801, 2.996, 17.789], [1.635, 4.057, 14.252], [6.282, 8.673, 14.568], [8.498, 8.512, 16.848], [9.842, 0.272, 17.114], [3.317, 5.485, 18.153], [0.953, 9.142, 15.947], [6.403, 3.689, 12.349], [2.05, 4.277, 12.484], [5.318, 5.99, 19.838], [5.408, 4.444, 16.083], [8.564, 5.854, 19.98], [6.806, 7.047, 15.14], [3.373, 5.533, 12.644]]}, "run_times": ["melt and quench of 2 cells with the learned potential PET-MAD, 64 runs (166 atoms): 2,433 to 7,485 s each on 4 vCPUs (AMD EPYC, Intel Xeon).", "r²SCAN relaxation, 128 runs (166 atoms): 93 to 1,123 s each on 16 vCPUs (AMD EPYC, Intel Xeon).", "HSE06 single point, 4 runs (166 atoms): 483 to 681 s each on 16 vCPUs (AMD EPYC)."]}